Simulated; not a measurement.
{"formula": "Rb2CaCuCl5", "space_group": "Cmc2_1", "property": "relaxed structure and formation energy", "method": {"name": "r²SCAN+rVV10", "program": "dft"}, "notes": ["A learned potential took the relaxation's first steps, and DFT finished it. No distortion of lower symmetry was looked for, except any that an order of spins or orbitals brings, so the crystal may be unstable against one.", "The hull is built from a list of measured and predicted phases of these elements, in the same method. Most of those were relaxed by a learned potential and then loosely by DFT, which in a few left the potential's cell as it was.", "In our tests the cohesive energies of 22 transition metals missed by 0.4 eV per atom on average, and a compound carries its elements' errors in proportion.", "A label such as Rb1 counts that element's sites, in the structure's order.", "The formation energy is relative to bcc Rb, fcc Ca, fcc Cu and Cl₂ molecules.", "Our list of phases has no other structure of this formula, so none was compared.", "r²SCAN binds monovalent Cu in halides too weakly against divalent Cu and the metal, by 0.3 to 0.5 eV for each Cu atom in our tests against measurement. So it makes the real CuCl, CuBr and CuI unstable, and halides with less Cu too stable.", "r²SCAN+rVV10 puts Cu's and Ag's filled d levels too high, so such a compound's gap is typically 1 to 2 eV too narrow, and can close."], "structure": {"cell": {"a": 4.09, "b": 18.155, "c": 13.254}, "sites": [["Rb", "4a", 0, 0.116, 0], ["Rb", "4a", 0, 0.1275, 0.3574], ["Ca", "4a", 0, 0.192, 0.6685], ["Cu", "4a", 0, 0.4534, 0.2573], ["Cl", "4a", 0, 0.0405, 0.6737], ["Cl", "4a", 0, 0.302, 0.031], ["Cl", "4a", 0, 0.3147, 0.3097], ["Cl", "4a", 0, 0.3387, 0.6772], ["Cl", "4a", 0, 0.5018, 0.4136]], "relaxed_in": "r²SCAN+rVV10", "before_relaxation": {"source": "a calculated one from the Alexandria database", "space_group": "Cmc2_1", "cell": {"a": 4.133, "b": 19.26, "c": 13.484}, "sites": [["Rb", "4a", 0, 0.1161, 0], ["Rb", "4a", 0, 0.1248, 0.368], ["Ca", "4a", 0, 0.202, 0.6752], ["Cu", "4a", 0, 0.4497, 0.2487], ["Cl", "4a", 0, 0.0571, 0.6693], ["Cl", "4a", 0, 0.2965, 0.0378], ["Cl", "4a", 0, 0.3064, 0.3135], ["Cl", "4a", 0, 0.3418, 0.6819], ["Cl", "4a", 0, 0.4964, 0.4021]]}}, "values": {"formation_energy_eV_per_atom": -2.104, "energy_above_hull_meV_per_atom": 24, "cohesive_energy_eV_per_atom": 3.72, "band_gap_eV": 2.68, "gap_is_direct": true, "least_direct_gap_eV": 2.68, "density_g_per_cm3": 3.05, "volume_Å3_per_atom": 27.33, "magnetic_order": "none", "dimensions_of_bonding": 3, "is_polar": true, "nearest_neighbours_Å": {"Cu–Cl": 2.25, "Ca–Cl": 2.67, "Rb–Cl": 3.15}, "neighbours": {"Rb1": "8 Cl at 3.17 to 3.66 Å", "Rb2": "8 Cl (7 at 3.15 to 3.46 and 1 at 3.90 Å) [1 more Cl at 4.48 Å]", "Ca": "6 Cl at 2.67 to 2.77 Å [CaCl₆ octahedron, angles 84 to 97°]", "Cu": "4 Cl (1 at 2.25, 2 at 2.33 and 1 at 2.61 Å) [CuCl₄, with angles of 98, 100, 115 and 123°]", "Cl1": "2 Cu at 2.33 Å (123° apart), 1 Ca at 2.75 Å and 2 Rb at 3.66 and 3.90 Å", "Cl2": "2 Ca at 2.74 Å (97° apart) and 3 Rb (2 at 3.33 and 1 at 3.40 Å)", "Cl3": "1 Cu at 2.61 Å, 2 Ca at 2.77 Å and 3 Rb (1 at 3.46 and 2 at 3.48 Å)", "Cl4": "1 Ca at 2.67 Å and 4 Rb (2 at 3.20 and 2 at 3.22 Å)", "Cl5": "1 Cu at 2.25 Å and 4 Rb (2 at 3.15 and 2 at 3.17 Å)"}, "shortest_distances_of_other_pairs_Å": {"Ca–Cu": 3.54, "Rb–Cu": 3.99}, "lowest_mixture_of_other_formulas": [{"formula": "RbCaCl3", "space_group": "Pnma", "share_of_atoms": 0.463, "formation_energy_eV_per_atom": -2.646, "structure_is_from": "Alexandria"}, {"formula": "RbCuCl3", "space_group": "I4/mcm", "share_of_atoms": 0.278, "formation_energy_eV_per_atom": -1.451, "structure_is_from": "the Materials Project"}, {"formula": "Rb4CaCl6", "space_group": "R-3c", "share_of_atoms": 0.204, "formation_energy_eV_per_atom": -2.455, "structure_is_from": "Alexandria"}, {"formula": "Cu", "share_of_atoms": 0.056}], "energy_above_that_mixture_meV_per_atom": 24}, "notes_on_the_results": {"notes": ["Through its 6 Cl, Ca shares edges with 2 Ca and 2 Cu. Through its 4 Cl, Cu shares edges with 2 Ca, and corners with 2 Cu (Cu–Cl–Cu 123°). That count leaves out Rb.", "No moments survive from a start with parallel spins.", "The band gap is direct, at Γ."], "on_the_method": {"known_error": "On compounds with a large volume per atom in our tests, it missed measured formation enthalpies by 0.06 eV per atom and volumes by 1.7% on average. Its competing phases and elements may have used any of our builds. Put on one zero, their energies agreed within 0.13 meV per atom in nine of ten, but about one magnetic run in fifty ended in another state."}}, "run_times": {"relaxation_and_ground_state": ["The learned potential PET-MAD, first guess at the structure, which DFT may not use (18 atoms): 12 s on 4 vCPUs (AMD EPYC).", "r²SCAN+rVV10 single point (18 atoms, 20 k-points, spin-polarised): 35 s on 4 vCPUs (Intel Xeon).", "r²SCAN+rVV10 single point (18 atoms, 80 k-points): 24 s on 16 vCPUs (Intel Xeon).", "r²SCAN+rVV10 relaxation (18 atoms, 20 k-points, 7 steps): 24 s on 16 vCPUs (Intel Xeon).", "r²SCAN+rVV10 single point with band energies (18 atoms, 20 k-points, bands at 48 k-points): 31 s on 16 vCPUs (Intel Xeon).", "r²SCAN+rVV10 single point with band energies (18 atoms, 20 k-points, bands at 5 k-points): 37 s on 4 vCPUs (Intel Xeon).", "Together these used 27 vCPU-minutes."]}}